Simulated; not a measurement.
{"formula": "Pr5As2O10Cl", "space_group": "C2/m", "property": "refractive index and optical absorption", "method": {"name": "r²SCAN by independent particles, moved to HSE06's gap, without excitons, local fields, phonons or spin–orbit coupling", "program": "our DFT code"}, "notes": ["The 4f electrons of Pr are held in the core, so every transition from or to them is missing, and the real crystal can absorb light below these onsets.", "The remaining notes are on the crystal's structure and ground state.", "Pr is calculated as trivalent, with its 4f electrons held in the core, so their moment and levels are left out. Its PAW file is pslibrary's, regenerated with an added f projector that was set by agreement with VASP.", "Pr's filled 4f level can really lie above the anions' bands, and narrow the gap greatly.", "The gap in r²SCAN is usually too narrow, unless a real 4f level lies inside it."], "values": {"refractive_index_at_long_wavelengths": 1.99, "electronic_permittivity": 3.97, "refractive_index_at_589_nm": 2.03, "refractive_index_at_589_nm_by_polarisation": {"at 7° from c": 1.99, "along b": 2.04, "nearly perpendicular to the bc plane": 2.07}, "birefringence_at_long_wavelengths": 0.075, "birefringence_at_589_nm": 0.08, "abbe_number": 34, "onset_of_direct_absorption_at_1_per_μm_eV": 4.55, "onset_above_band_gap_eV": 0.12, "onset_of_direct_absorption_at_10_per_μm_eV": 5.0, "direct_absorption_at_589_nm_per_μm": 0, "efficiency_of_an_ideal_solar_cell_0.5_μm_thick_by_direct_absorption_percent": 0.0}, "structure": {"cell": {"a": 12.607, "b": 5.738, "c": 9.162, "beta": 116.93}, "sites": [["Pr", "2a", 0, 0, 0], ["Pr", "4i", 0.2515, 0, 0.8687], ["Pr", "4i", 0.5023, 0, 0.2944], ["As", "4i", 0.2165, 0, 0.3901], ["O", "4i", 0.3574, 0, 0.3936], ["O", "8j", 0.1197, 0.2539, 0.9158], ["O", "8j", 0.143, 0.2322, 0.2485], ["Cl", "2c", 0, 0, 0.5]], "relaxed_in": "r²SCAN", "starting_structure": "a calculated one from the Materials Project"}, "ground_state": {"method": "r²SCAN", "program": "our DFT code", "energy_above_hull_meV_per_atom": 0, "magnetic_order_without_4f_moments": "none"}, "notes_on_the_results": {"notes": ["Every transition is moved up by 0.80 eV, which makes the least direct gap 4.47 eV, as in HSE06. The band gap in HSE06 is 4.43 eV, and without phonons nothing is absorbed between the two.", "The transition across r²SCAN's least direct gap, at Γ, is weak: its Kane energy 2|p|²/m is 0.60 eV, as a mean over polarisations. The first transition at that point whose mean Kane energy is 1 eV or more lies 2.11 eV higher.", "Some polarisation reaches 1 per μm at 4.48 eV, and at 4.84 eV all of them do, a spread of 0.35 eV. The first polarisation lies along c and the last at 14° from a, 76° apart.", "Up to 11 eV, the mean ε₂, smoothed, has peaks of 1.4 at 5.2 eV and 6.5 at 9.3 eV.", "The onsets share the error of HSE06's gap. In our tests on crystals other than halides to which it gave 4 to 6 eV, HSE06 missed 14 measured band gaps by 0.4 eV on average, nearly always too narrow, and 28 edges of absorption by as much, either way."], "on_the_method": {"known_error": "We have no test with 4f electrons held in the core, and in our tests on 54 other crystals with direct gaps over 1.2 eV, it missed the refractive index measured below the gap by 3% on average."}}, "run_times": {"this_property": ["Our DFT code, HSE06 single point with band energies (18 atoms, 24 k-points, bands at 3 k-points): 2.0 min on 16 vCPUs (Intel Xeon).", "Our DFT code, r²SCAN single point with independent-particle optics, 2 runs (18 atoms, 60 k-points): 26 s (1 k-point for the optics, 59 empty bands) and 9.1 min (86 empty bands) on 4 vCPUs (AMD EPYC).", "Together these used 70 vCPU-minutes."]}}